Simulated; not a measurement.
{"formula": "BiCu3Ni4O12", "space_group": "Im-3", "property": "Bader charges", "method": {"name": "r²SCAN+U (U = 3 eV on Cu and 2.4 eV on Ni), with Bader's analysis of the density", "program": "our DFT code", "known_error": "In our tests on over 100 crystals, our DFT code's and VASP's mean charges of an element differed by 0.01 e in the median, and by about 0.3 e at most, in perchlorates, where our DFT code's match a calculation with all the electrons."}, "notes": ["A Bader charge is not an oxidation state: in a salt it's usually smaller, and in an alloy it also counts how the atoms share the space.", "Our own script averages the atoms' charges, and gives any maximum of the density on a bond between two like atoms of a non-metal or metalloid to those atoms.", "Electrons between the atoms, as in an electride, count as an atom's unless the density has a maximum there.", "The values leave out spin–orbit coupling.", "The remaining notes are on the crystal's structure and ground state.", "r²SCAN+U can choose the wrong magnetic order, or give one to a crystal that really has none."], "caution": "The crystal's structure or ground state is in some doubt; see the notes after the results.", "values": {"mean_charges_e": {"Bi": 2.04, "Cu": 1.31, "Ni": 1.48, "O": -0.99}, "mean_basin_volumes_Å3": {"Bi": 14.4, "Cu": 8.7, "Ni": 7.2, "O": 10.0}}, "structure": {"cell": {"a": 7.234}, "sites": [["Bi", "2a", 0, 0, 0], ["Cu", "6b", 0, 0.5, 0.5], ["Ni", "8c", 0.25, 0.25, 0.25], ["O", "24g", 0, 0.1735, 0.3107]], "relaxed_in": "r²SCAN+U (U = 3 eV on Cu and 2.4 eV on Ni)", "starting_structure": "a calculated one from the Alexandria database"}, "ground_state": {"method": "r²SCAN+U", "program": "our DFT code", "energy_above_hull_meV_per_atom": 56, "magnetic_order": "ferromagnetic"}, "notes_on_the_results": {"notes": ["The remaining notes are on the crystal's structure and ground state.", "The Ni ions lie on a symmetry axis and, by a rough count from the net moment, may have their d level partly filled, and no run started from a Jahn–Teller distortion that alternates from ion to ion. So r²SCAN+U could have missed a gap that needs such a distortion, or an order of the orbitals or charges.", "The crystal comes out as a metal with its U, which suits insulators: a U favours moments, and an order of charges or orbitals that would open a gap can be missed."]}, "run_times": {"this_property": ["Our DFT code, r²SCAN+U single point with Bader charges (20 atoms, 8×8×8 k-mesh, spin-polarised): 37 s on 16 vCPUs (AMD EPYC)."]}}